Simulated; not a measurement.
{"formula": "Rb3Ru2O8", "space_group": "R-3m", "property": "relaxed structure and formation energy", "method": {"name": "r²SCAN", "program": "dft", "known_error": "On oxides and halides in our tests, it missed measured formation enthalpies by 0.07 eV per atom and volumes by 1% on average. Its competing phases and elements may have used any of our builds. Put on one zero, their energies agreed within 0.13 meV per atom in nine of ten, but about one magnetic run in fifty ended in another state."}, "notes": ["A learned potential took the relaxation's first steps, and DFT finished it. No distortion of lower symmetry was looked for, except any that an order of spins or orbitals brings, so the crystal may be unstable against one.", "The hull is built from a list of measured and predicted phases of these elements, in the same method. Most of those were relaxed by a learned potential and then loosely by DFT, which in a few left the potential's cell as it was.", "In our tests the cohesive energies of 22 transition metals missed by 0.4 eV per atom on average, and a compound carries its elements' errors in proportion.", "The states at the Fermi level are averaged over about 0.1 eV.", "A label such as Rb1 counts that element's sites, in the structure's order.", "The formation energy is relative to bcc Rb, hcp Ru and O₂ molecules.", "Our list of phases has no other structure of this formula, so none was compared.", "Without a U, r²SCAN can turn an insulating oxide or halide with moments into a metal.", "The calculation leaves out spin–orbit coupling, which is strong on Ru, and can change or remove the moments, and with them the order and any gap.", "r²SCAN can give a metal moments that are too large, or that the real one lacks, and can choose the wrong order."], "caution": "Some of these results are doubtful; see the notes after them.", "structure": {"cell": {"a": 6.095, "c": 22.373}, "sites": [["Rb", "3a", 0, 0, 0], ["Rb", "6c", 0, 0, 0.2015], ["Ru", "6c", 0, 0, 0.4063], ["O", "6c", 0, 0, 0.3285], ["O", "18h", 0.1554, 0.8446, 0.5665]], "relaxed_in": "r²SCAN", "before_relaxation": {"source": "a calculated one from the Alexandria database", "space_group": "R-3m", "cell": {"a": 6.279, "c": 22.728}, "sites": [["Rb", "3a", 0, 0, 0], ["Rb", "6c", 0, 0, 0.2017], ["Ru", "6c", 0, 0, 0.4061], ["O", "6c", 0, 0, 0.3283], ["O", "18h", 0.1538, 0.8462, 0.5672]]}}, "values": {"formation_energy_eV_per_atom": -1.386, "energy_above_hull_meV_per_atom": 0, "cohesive_energy_eV_per_atom": 4.28, "band_gap_eV": 0.0, "states_at_fermi_level_per_eV_per_atom": 0.74, "unenhanced_sommerfeld_coefficient_mJ_per_K2_per_mol_of_atoms": 1.75, "density_g_per_cm3": 4.06, "volume_Å3_per_atom": 18.46, "magnetic_order": "ferromagnetic", "kind_of_order_is_decided_in_this_method": false, "net_moment_μB_per_formula_unit": 3.0, "dimensions_of_bonding": 3, "is_polar": false, "nearest_neighbours_Å": {"Ru–O": 1.74, "Rb–O": 2.84}, "neighbours": {"Rb1": "12 O (6 at 2.92 and 6 at 3.52 Å)", "Rb2": "10 O (1 at 2.84, 3 at 2.94 and 6 at 3.13 Å)", "Ru": "4 O (1 at 1.74 and 3 at 1.75 Å) [RuO₄ tetrahedron]", "O1": "1 Ru at 1.74 Å and 4 Rb (1 at 2.84 and 3 at 3.52 Å)", "O2": "1 Ru at 1.75 Å and 4 Rb (1 at 2.92, 1 at 2.94 and 2 at 3.13 Å)"}, "shortest_distances_of_other_pairs_Å": {"Rb–Ru": 3.76, "Rb–Rb": 3.85}, "lowest_mixture_of_other_formulas": [{"formula": "Rb2RuO4", "space_group": "Pnma", "share_of_atoms": 0.538, "formation_energy_eV_per_atom": -1.476, "structure_is_from": "the Materials Project"}, {"formula": "RbRuO4", "space_group": "I4_1/a", "share_of_atoms": 0.462, "formation_energy_eV_per_atom": -1.221, "structure_is_by_analogy": true}], "energy_above_that_mixture_meV_per_atom": -28}, "notes_on_the_results": {"notes": ["The relaxed crystal is itself among the listed phases, one from Alexandria.", "The magnetic order is undecided, since the lowest states are too close to rank with confidence.", "A distortion to a lower symmetry strains the crystal by up to 0.2% and shifts atoms by up to 0.04 Å, which is averaged out in the structure that is given."]}, "run_times": {"relaxation_and_ground_state": ["The learned potential PET-MAD, first guess at the structure, which DFT may not use (13 atoms): 12 s on 4 vCPUs (Intel Xeon).", "r²SCAN single point, 6 runs (13 atoms): from 8 s (49 k-points, spin-polarised) to 29 s (196 k-points, spin-polarised, light settings) on 4 vCPUs (Intel Xeon), summing to 1.8 min.", "r²SCAN single point, 22 runs (spin-polarised): from 4 s (13 atoms, 144 k-points, light settings) to 85 s (52 atoms, 64 k-points, light settings) on 16 vCPUs, summing to 6.9 min.", "r²SCAN relaxation, 4 runs (spin-polarised): from 17 s (13 atoms, 196 k-points, 5 steps) to 50 s (13 atoms, 180 k-points, 9 steps) on 16 vCPUs (Intel Xeon), summing to 2.3 min.", "r²SCAN single point with band energies, 2 runs (13 atoms, 384 k-points, spin-polarised): 25 s (bands at 23 k-points) and 43 s (bands at 298 k-points) on 16 vCPUs (Intel Xeon).", "Together these used 2.9 vCPU-hours."]}}